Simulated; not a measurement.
{"formula": "InZrS2", "space_group": "R-3m", "property": "electric field gradients and quadrupole couplings", "method": {"name": "r²SCAN+rVV10", "program": "dft", "known_error": "In our tests on 74 crystals, 83 quadrupole couplings of various elements lay typically 10% from the measured ones, and within 25% four times in five, though small ones can be far off."}, "notes": ["The gradients are for atoms at rest. Vzz is the tensor's principal value of largest size. A coupling is the size of eQVzz/h, for the isotope's tabulated quadrupole moment Q (Stone, IAEA, INDC(NDS)-0833, 2021).", "Spin–orbit coupling is left out, which can move the gradients at and beside In. In our tests it moved some heavy elements' by next to nothing, and Bi's in Bi₂Se₃ by over half."], "caution": "Some of these results are doubtful; see the notes after them.", "values": {"sites": {"In": {"Vzz_1e21_V_per_m2": 6.39, "asymmetry": 0.0, "Vzz_axis": "along c (towards a neighbouring S)", "isotope": "115In", "quadrupole_coupling_size_MHz": 119, "highest_NQR_line_MHz": 19.9}, "Zr": {"Vzz_1e21_V_per_m2": -2.77, "asymmetry": 0.0, "isotope": "91Zr", "quadrupole_coupling_size_MHz": 11.8, "highest_NQR_line_MHz": 3.54}, "S": {"Vzz_1e21_V_per_m2": 2.98, "asymmetry": 0.0, "isotope": "33S", "quadrupole_coupling_size_MHz": 4.99, "highest_NQR_line_MHz": 2.5}}}, "structure": {"cell": {"a": 3.564, "c": 26.469}, "sites": [["In", "3a", 0, 0, 0], ["Zr", "3b", 0, 0, 0.5], ["S", "6c", 0, 0, 0.1091]], "relaxed_in": "r²SCAN+rVV10", "starting_structure": "a calculated one from the Alexandria database"}, "ground_state": {"method": "r²SCAN+rVV10", "program": "dft", "energy_above_hull_meV_per_atom": 43, "magnetic_order": "none"}, "notes_on_the_results": {"notes": ["By Löwdin's projections, In's p orbital along the axis of Vzz holds 0.37 electrons, and the two across it 0.53 each on average. These counts move charge from anions to cations, so they compare only between sites with like neighbours, and to about 0.03 electron. In our tests an imbalance of under 0.2 electron followed the gradient poorly.", "At Zr and S, a coarser mesh of k-points may change the gradient by up to a quarter, or by 0.04 × 10²¹ V/m² where it is small."]}, "run_times": {"this_property": ["r²SCAN+rVV10 single point with electric field gradients, 2 runs (4 atoms): 9 s (5,488 k-points) and 12 s (12,250 k-points) on 16 vCPUs.", "r²SCAN+rVV10 single point (4 atoms, 2,700 k-points): 34 s on 4 vCPUs (Intel Xeon).", "Together these used 7.9 vCPU-minutes."]}}